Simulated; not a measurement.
{"formula": "YPt2ZnAl", "space_group": "I-4m2", "property": "Bader charges", "method": {"name": "r²SCAN, with Bader's analysis of the density", "program": "our DFT code", "known_error": "In our tests on over 100 crystals, our DFT code's and VASP's mean charges of an element differed by 0.01 e in the median, and by about 0.3 e at most, in perchlorates, where our DFT code's match a calculation with all the electrons."}, "notes": ["A Bader charge is not an oxidation state: in a salt it's usually smaller, and in an alloy it also counts how the atoms share the space.", "Our own script averages the atoms' charges, and gives any maximum of the density on a bond between two like atoms of a non-metal or metalloid to those atoms.", "Electrons between the atoms, as in an electride, count as an atom's unless the density has a maximum there.", "The values leave out spin–orbit coupling."], "structure": {"cell": {"a": 3.899, "c": 11.983}, "sites": [["Y", "2a", 0, 0, 0], ["Pt", "4e", 0, 0, 0.3871], ["Zn", "2c", 0, 0.5, 0.25], ["Al", "2d", 0, 0.5, 0.75]], "relaxed_in": "r²SCAN", "starting_structure": "a calculated one from the Alexandria database"}, "values": {"mean_charges_e": {"Y": 1.87, "Pt": -2.05, "Zn": 0.3, "Al": 1.93}, "mean_basin_volumes_Å3": {"Y": 15.0, "Pt": 28.0, "Zn": 13.3, "Al": 6.8}}, "ground_state": {"method": "r²SCAN", "program": "our DFT code", "energy_above_hull_meV_per_atom": 39, "magnetic_order": "none"}, "run_times": {"this_property": ["Our DFT code, r²SCAN single point with Bader charges (5 atoms, 972 k-points): 18 s on 4 vCPUs (AMD EPYC)."]}}